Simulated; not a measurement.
{"material": "amorphous W₅₂B₄₀Hf₈", "nominal_atomic_percent": {"B": 40.0, "Hf": 8.0, "W": 52.0}, "how_its_cells_were_made": "The learned potential PET-MAD-S 1.6 cooled 6 melts of about 100 atoms (starting temperature 4500 K) at 120 K/ps, with its pressure corrected to DFT's, to 45% of their starting temperature, and then to 300 K in a few ps. VASP, in r²SCAN at one k-point, without spin, then relaxed each glass's atoms and volume at 0 K. So fast a quench leaves more disorder than a real glass has, and the composition may really crystallise or unmix.", "cell": "Number 1 of 6. One cell's values scatter about the glass's.", "atoms_in_the_cell": {"B": 40, "Hf": 8, "W": 52}, "structure": {"method": "A learned potential's quench, relaxed in r²SCAN by VASP.", "cubic_cell_side_angstrom": 10.772, "positions_angstrom": {"B": [[1.72, 4.46, 10.21], [9.03, 4.58, 9.85], [7.14, 5.61, 4.91], [2.32, 9.71, 9.57], [8.01, 5.17, 6.5], [5.17, 6.42, 8.38], [10.08, 7.92, 0.48], [9.31, 4.67, 1.07], [3.88, 2.07, 9.41], [2.98, 5.29, 3.43], [10.52, 4.24, 8.9], [2.44, 0.53, 1.49], [10.05, 4.86, 3.95], [2.55, 1.14, 4.15], [8.31, 2.19, 6.64], [5.44, 2.14, 4.42], [5.34, 0.36, 7.24], [9.12, 9.72, 7.41], [10.12, 9.67, 10.69], [6.14, 7.9, 1.59], [5.66, 6.65, 4.85], [5.47, 3.0, 9.44], [5.36, 0.01, 8.99], [3.43, 6.67, 8.87], [1.79, 6.81, 6.16], [8.64, 4.51, 4.91], [8.69, 8.1, 6.98], [6.09, 6.11, 1.85], [2.71, 3.93, 6.9], [1.1, 7.17, 1.25], [2.43, 7.51, 7.71], [2.03, 9.19, 7.96], [8.03, 0.25, 3.37], [3.45, 3.9, 2.37], [10.04, 8.59, 3.74], [9.25, 3.08, 1.93], [0.19, 6.12, 6.39], [6.48, 7.49, 9.08], [7.25, 0.22, 1.29], [9.74, 10.42, 3.4]], "Hf": [[6.83, 4.76, 8.64], [0.98, 1.79, 2.71], [8.43, 9.06, 1.73], [1.57, 7.29, 3.76], [9.27, 2.29, 4.29], [3.98, 5.93, 6.3], [1.54, 2.59, 8.55], [0.64, 9.47, 1.93]], "W": [[0.19, 8.31, 6.85], [9.39, 6.09, 8.09], [9.41, 2.23, 8.74], [5.79, 1.41, 0.18], [6.84, 0.78, 5.47], [0.92, 10.3, 4.75], [6.77, 7.05, 6.75], [5.02, 6.71, 10.67], [7.77, 3.09, 0.1], [6.92, 2.1, 2.7], [9.27, 6.65, 5.16], [10.06, 0.8, 6.49], [6.88, 1.72, 8.25], [8.26, 0.12, 9.97], [1.57, 2.03, 5.89], [3.18, 9.93, 3.13], [9.39, 0.94, 1.49], [7.19, 7.34, 3.5], [0.83, 4.71, 2.32], [0.96, 8.04, 9.68], [0.94, 0.63, 10.68], [5.43, 4.15, 0.85], [5.93, 9.99, 2.87], [1.44, 5.57, 8.1], [3.05, 8.4, 0.72], [6.19, 9.26, 10.59], [6.75, 3.54, 5.65], [3.8, 0.01, 10.68], [8.44, 9.46, 5.11], [7.91, 4.7, 2.82], [4.41, 8.64, 8.41], [10.72, 3.14, 0.18], [0.17, 10.43, 8.52], [7.93, 6.43, 0.37], [5.4, 8.84, 5.27], [6.91, 9.53, 7.76], [3.5, 3.26, 4.72], [3.11, 0.32, 7.95], [9.93, 3.94, 6.62], [4.17, 1.73, 2.57], [2.84, 8.82, 5.92], [5.29, 4.78, 3.54], [9.86, 6.71, 2.39], [8.87, 8.33, 9.31], [0.01, 5.83, 10.57], [4.51, 2.64, 7.24], [3.8, 4.51, 9.18], [4.41, 7.34, 3.12], [2.85, 5.64, 1.04], [2.79, 2.77, 0.52], [4.12, 0.48, 5.35], [1.33, 4.72, 5.13]]}}, "density": {"method": "The volume that VASP's r²SCAN gave after the learned potential's quench.", "known_error": "Against 31 measured amorphous metals it was 3% high on average, and its root-mean-square error in a change was 9%.", "g_per_cm3": 15.2}, "resistivity": {"method": "Calculated by the Kubo–Greenwood formula, in r²SCAN without spin, by our plane-wave PAW DFT code, at 500 eV on a shifted 3×3×3 mesh. The formula's delta function is broadened to a half-width of 0.1 eV at 1/e of its height. The conductivity is averaged over the axes. The structure is VASP's relaxed one, with no thermal motion, so the temperature enters only by the Fermi function. Spin–orbit coupling, localisation beyond the cell, and a real sample's impurities, voids and surfaces are left out.", "known_error": "It narrowly missed our bar on 93 measured amorphous metals with under 40% of Mn, Fe and Co. It was about 10% low on average, and the root-mean-square error of the logarithm was 26% (32% among films), against 53% for one constant. By a split made afterwards, the 71 that are based on transition metals give 21% against 28%, with 83% of clearly different pairs in the right order, where our bar is 85%. All ten that measure over 300 µΩ cm came out at 0.4 to 0.7 of that. Only one of the 93 held nitrogen, and none was a boride or phosphide of an early transition metal.", "cautions": ["Some of these results are doubtful; see the notes after them."], "at_300_k_microohm_cm": 176.0, "at_other_broadenings_microohm_cm": {"0.05 eV": 169.0, "0.2 eV": 172.0, "0.4 eV": 166.0}, "notes_on_the_results": {"cautions": ["In this cell, the program found no broadening at which the conductivity is level at 300 K.", "Among the checked alloys that were calculated at 100 to 200 µΩ cm, one constant did as well as this method (22%), so a small difference from another such alloy may not be real."]}}, "density_of_states": {"method": "Our sums over the same levels, in r²SCAN without spin, by our plane-wave PAW DFT code, each broadened by exp(−x²/s²) with s = 0.15 eV, and counting both spins.", "known_error": "It wasn't checked against measurements. A measured Sommerfeld coefficient is larger than the bare one, by the electrons' coupling to vibrations and spins.", "at_the_fermi_level_per_ev_and_atom": 0.4}, "run_times": ["r²SCAN ground state and Kubo–Greenwood sums in our DFT code (100 atoms): 138 s on 16 vCPUs (AMD EPYC)."]}